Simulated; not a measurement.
{"fragment": "CO2", "formula": "CO2", "covered_by": "CO*, 6 in the cell, or 6.6 a nm²", "face": "CoAl(110)", "about": "Part of a network of reactions for the thermal atomic layer deposition of CoAl on itself. The slab was cut from the crystal at rev-vdW-DF2's lattice (a = 2.839 Å), and is 6.2 Å thick, with its lowest 50% of atoms held and Al and Co outermost. It's the face that NiAl and RhAl have lowest in rev-vdW-DF2, and its surface energy is 5% above that of CoAl's own lowest, (210), at the middle of the film's range of chemical potentials. In rev-vdW-DF2's tests of this slab with Cl, CO and an adatom, a finer k-mesh than the energies' moved an energy of adsorption by up to 0.02 eV (0.8%), a wider cell (where the site was the same) by 0.006 eV (0.3%), and more held layers by 0.04 eV (1.9%), where the percentages are of those energies' mean size. The clean slab has no moment in rev-vdW-DF2, but r²SCAN+rVV10 has a magnetic state that is 41 meV an atom lower, which isn't used.", "method": "Plane-wave PAW DFT in our DFT code. rev-vdW-DF2 made the structures and vibrations, from starts that learned potentials proposed, and r²SCAN+rVV10, optB88-vdW and RPBE are single points on those structures. optB88-vdW is close kin to rev-vdW-DF2, so their agreement shows little. RPBE has no dispersion, so it binds large fragments too weakly, to the slab and to each other. A star marks what is adsorbed. Energies are electronic, with no zero-point energy unless they say so. PET-MAD ran with D3 dispersion. The slab is Al32Co32, with its lowest 32 atoms held, in a cell of 0.91 nm² by 22.5 Å, with a dipole correction. Its k-mesh is 2×2 shifted for structures and 3×3 shifted for energies, which are extrapolated from a Gaussian smearing of 0.2 eV. Each energy had a search for lower electronic states. rev-vdW-DF2's also tested for a magnet, and the other methods have spin only where it found one. In a bond or a structure the slab's atoms are marked (s) and the layer's (l), and z is from the slab's highest atom under the layer alone. Atoms count as bonded within 1.22 times the sum of their covalent radii plus 0.1 Å, and hollows of different stacking aren't told apart. Wavenumbers are with the slab held still, so by the reduced mass the stretch of a bond to one of its atoms is too low, by up to about half where that atom is much the lighter. The layer is held still too, so the stretch of a heavy atom's bond to one of its light atoms can be several times too low. The layer's copies are spectators, and whatever the equation names is added to them. Every structure has that same count, which stay whole on the slab but are arranged anew, and its energy is taken against the layer alone, as its own search arranged it, which needn't be the lowest way. What is added can squeeze the spectators into the rest of a small cell, which can cost more than on a wide face at this coverage. Only a metal atom that is added, bare or in a complex, may bond to spectators, and not if one of its ligands is their like. Any other bond to one counts as another species, and so as another step. Whether such a layer would form, or last at a process's temperature, isn't tested here.", "the_layer_alone_in_rev-vdW-DF2": {"copies_by_their_bonds": {"C to 1 Co": 6}}, "known_errors": ["Against 9 binding energies of H, O and small molecules on Ru, Rh and Ir, derived from measurements, the mean absolute error was 0.33 eV (29% of the mean size) in rev-vdW-DF2, 0.49 (43%) in r²SCAN+rVV10, 0.33 (29%) in optB88-vdW and 0.29 (25%) in RPBE. In rev-vdW-DF2, all of them were too strong. RPBE's error is mostly that of NH₃ and two alkanes, which it binds too weakly or not at all. In rev-vdW-DF2, 7 differences between them of over 0.2 eV (0.61 on average) were 25% off, and 100% had the right sign. So rev-vdW-DF2 missed our pass mark (0.2 eV and 25%, with differences under 50% off and 85% right in sign). Trends between faces are barely tested. No measured case had a halogen, a precursor or a large ligand, or was on Mo or a compound.", "That check is of clean faces. Among spectators only two values were checked, water's binding among O on Ru and CO's barrier to burning among O on Rh (with 0.44 of a layer, against the measured 0.5), and the mean absolute error was 0.18 eV (20% of the mean size) in rev-vdW-DF2, 0.33 (37%) in r²SCAN+rVV10, 0.18 (21%) in optB88-vdW and 0.27 (30%) in RPBE. These are too few for a pass.", "A lower arrangement may exist. A fragment that is no step's reactant has seldom had such a start.", "Of 161 random states and tops on covered faces, a search twice as long from another seed found one lower by over 0.1 eV for 29 (18%), by 1.12 eV at most, and only a higher one for 25. It found one for 1 of the 2 that had none.", "In 14 random cases with no spin in the narrower cells, VASP's r²SCAN+rVV10 gave the saddles' heights over their two ends within 0.008 eV of this program's on average (1.0% of their mean size), and 0.04 eV at worst."], "search": "The learned potential PET-MAD relaxed 72 starts, and then 32 changes to the lowest. Some were set aside, as it broke up (7 starts). Another learned potential relaxed the lowest again. DFT relaxed 3 of the proposed structures.", "reaction": "CO2(g) → CO2*", "its_energy_eV": {"covered": {"rev-vdW-DF2": -0.65, "r²SCAN+rVV10": -0.87, "optB88-vdW": -0.69, "RPBE": 0.47, "range": "1.34 eV, 200% of their mean size (0.22 eV without RPBE)", "signs": "differ, but only by RPBE's"}, "clean": {"rev-vdW-DF2": -0.89, "r²SCAN+rVV10": -1.02, "optB88-vdW": -0.91, "RPBE": 0.01}}, "rise_from_the_clean_face_eV": {"rev-vdW-DF2": 0.25, "r²SCAN+rVV10": 0.15, "optB88-vdW": 0.22, "RPBE": 0.46, "range": "0.31 eV, 115% of their mean size (0.10 eV without RPBE)", "signs": "agree"}, "in_rev-vdW-DF2": {"bonded": "O to 1 Al (×2); C to 2 Al and 2 Co", "bonded_on_the_clean_face": "O to 1 Al and 1 Co; C to 2 Al and 2 Co; O to 1 Al", "bonds_to_the_slab_Å": {"O1–Al(s)": [1.91], "C2–Co(s)": [1.9, 2.27], "C2–Al(s)": [2.37, 2.37], "O3–Al(s)": [1.91]}, "own_bonds_Å": {"O1–C2": 1.32, "C2–O3": 1.32}, "bader_charge_e": -1.48, "bader_charges_e": {"O1": -1.24, "C2": 0.99, "O3": -1.24}, "work_function_eV": {"the_layer_alone": 5.87, "with_it": 6.16}, "to_the_nearest_spectators_Å": ["O3–C(l) 3.26", "O1–C(l) 3.36", "O1–C(l) 3.38"], "structure_Å": "O1 0.00 0.00 1.89; C2 0.71 -0.97 1.36; O3 1.88 -1.30 1.88; Al(s) -0.84 0.40 0.23; Al(s) 2.53 -1.99 0.22; Co(s) 0.07 -1.88 -0.19; Co(s) 1.66 0.36 -0.20; C(l) 5.06 -2.01 1.71; C(l) -1.78 2.84 1.71; C(l) -3.34 0.45 1.71"}, "run_times": ["a search for a fragment's layers with the learned potential PET-MAD (92 atoms): 2,304 s on 16 vCPUs (AMD EPYC).", "anneals by molecular dynamics, and relaxations with a learned potential, and not DFT (76 atoms): 90 s on one shared H100.", "relaxations with a learned potential, and not DFT, 2 runs (76 to 79 atoms): 2 s each on one shared H100.", "rev-vdW-DF2 relaxation of a slab in our DFT code, 8 runs (76 to 79 atoms): 61 to 153 s each on 16 vCPUs (AMD EPYC, Intel Xeon).", "rev-vdW-DF2 single point on a slab in our DFT code, with a search for lower electronic states, 3 runs (76 to 79 atoms): 33 to 493 s each on 16 vCPUs (AMD EPYC).", "a search for a fragment's poses with the learned potential PET-MAD (67 atoms): 653 s on 16 vCPUs (AMD EPYC).", "a search for a fragment's poses among spectators with the learned potential PET-MAD (79 atoms): 316 s on 16 vCPUs (Intel Xeon).", "r²SCAN+rVV10 single point on a slab in our DFT code, with a search for lower electronic states, 2 runs (76 to 79 atoms): 95 to 97 s each on 16 vCPUs (AMD EPYC).", "optB88-vdW single point on a slab in our DFT code, with a search for lower electronic states, 2 runs (76 to 79 atoms): 33 to 46 s each on 16 vCPUs (AMD EPYC).", "RPBE single point on a slab in our DFT code, with a search for lower electronic states, 2 runs (76 to 79 atoms): 17 to 70 s each on 16 vCPUs (AMD EPYC, Intel Xeon).", "rev-vdW-DF2 force constants of an adsorbate by finite differences in our DFT code (79 atoms): 169 s on 16 vCPUs (AMD EPYC)."]}